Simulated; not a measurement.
{"formula": "Zr3InCN", "space_group": "P-3m1", "property": "electric field gradients and quadrupole couplings", "method": {"name": "r²SCAN", "program": "dft", "known_error": "In our tests on 74 crystals, 83 quadrupole couplings of various elements lay typically 10% from the measured ones, and within 25% four times in five, though small ones can be far off."}, "notes": ["The gradients are for atoms at rest. Vzz is the tensor's principal value of largest size. A coupling is the size of eQVzz/h, for the isotope's tabulated quadrupole moment Q (Stone, IAEA, INDC(NDS)-0833, 2021). A site's number counts its element's sites in the structure's order.", "Spin–orbit coupling is left out, which can move the gradients at and beside In. In our tests it moved some heavy elements' by next to nothing, and Bi's in Bi₂Se₃ by over half."], "structure": {"cell": {"a": 3.327, "c": 20.214}, "sites": [["Zr", "1a", 0, 0, 0], ["Zr", "1b", 0, 0, 0.5], ["Zr", "2d", "1/3", "2/3", 0.125], ["Zr", "2d", "1/3", "2/3", 0.3722], ["In", "2c", 0, 0, 0.247], ["C", "2d", "1/3", "2/3", 0.5702], ["N", "2d", "1/3", "2/3", 0.9355]], "relaxed_in": "r²SCAN", "starting_structure": "a calculated one from the Open Quantum Materials Database"}, "values": {"sites": {"Zr1": {"Vzz_1e21_V_per_m2": 0.79, "asymmetry": 0.0, "isotope": "91Zr", "quadrupole_coupling_size_MHz": 3.35, "highest_NQR_line_MHz": 1.01}, "Zr2": {"Vzz_1e21_V_per_m2": -0.4, "asymmetry": 0.0, "isotope": "91Zr", "quadrupole_coupling_size_MHz": 1.7, "highest_NQR_line_MHz": 0.51}, "Zr3": {"Vzz_1e21_V_per_m2": 4.02, "asymmetry": 0.0, "isotope": "91Zr", "quadrupole_coupling_size_MHz": 17.1, "highest_NQR_line_MHz": 5.14}, "Zr4": {"Vzz_1e21_V_per_m2": 6.16, "asymmetry": 0.0, "isotope": "91Zr", "quadrupole_coupling_size_MHz": 26.2, "highest_NQR_line_MHz": 7.86}, "In": {"Vzz_1e21_V_per_m2": -25.2, "asymmetry": 0.0, "Vzz_axis": "along c", "isotope": "115In", "quadrupole_coupling_size_MHz": 471, "highest_NQR_line_MHz": 78.5}, "C": {"Vzz_1e21_V_per_m2": 0.59, "asymmetry": 0.0}, "N": {"Vzz_1e21_V_per_m2": -0.48, "asymmetry": 0.0, "isotope": "14N", "quadrupole_coupling_size_MHz": 0.237, "highest_NQR_line_MHz": 0.177}}}, "ground_state": {"method": "r²SCAN", "program": "dft", "energy_above_hull_meV_per_atom": 33, "magnetic_order": "none"}, "notes_on_the_results": {"notes": ["By Löwdin's projections, In's p orbital along the axis of Vzz holds 1.06 electrons, and the two across it 0.64 each on average. These counts move charge from anions to cations, so they compare only between sites with like neighbours, and to about 0.03 electron. In our tests such counts followed large changes of a gradient, but not always those of about 10%.", "At Zr1, Zr2, Zr3, Zr4, C and N, a coarser mesh of k-points may change the gradient by up to a quarter, or by 0.04 × 10²¹ V/m² where it is small."]}, "run_times": {"this_property": ["r²SCAN single point with electric field gradients (12 atoms, 1,444 k-points): 13 s on 16 vCPUs (AMD EPYC).", "r²SCAN single point with electric field gradients (12 atoms, 450 k-points): 20 s on 4 vCPUs (AMD EPYC).", "r²SCAN single point (12 atoms, 450 k-points): 26 s on 4 vCPUs (AMD EPYC).", "Together these used 6.5 vCPU-minutes."]}}